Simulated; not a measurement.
{"formula": "SnS2", "space_group": "R-3m", "property": "one free layer's structure and bands, and the energy to peel it off the crystal", "method": {"name": "r²SCAN+rVV10, with HSE06 for the gap that is marked so", "program": "dft", "known_error": "In our tests its exfoliation energies lay within the wide scatter of measurements for three crystals and 35% under the one measurement for a fourth, the gaps of 11 monolayers were on average a fifth narrower than tunnelling spectra give on a substrate (which itself narrows them), and the ionisation energies of three dichalcogenides were within 0.15 eV of the usual values on a substrate, so that with the narrow gaps their affinities came out 0.4 to 0.6 eV too large, while wide-gap BN's ionisation energy was 1.5 eV too small. Those tests were all without HSE06."}, "notes": ["The layer's other figures leave out spin–orbit coupling.", "The shortest contact between the crystal's layers is S–S.", "The layer was relaxed with about 14 Å of vacuum between its images, keeping its symmetry, and wasn't tested for distortions or unstable vibrations. Its cell is converged to about 0.3% by its stress, with any steps made between relaxations in fixed cells.", "The space group and the ground state are the bulk crystal's, as are the sizes of the errors in the later notes, though their warnings about the method hold for the layer too.", "The remaining notes are on the crystal's structure and ground state.", "The gap in r²SCAN+rVV10 is typically 20 to 30% too narrow, by our tests."], "caution": "Some of these results are doubtful; see the notes after them.", "values": {"exfoliation_energy_meV_per_Å2": 15.9, "exfoliation_energy_meV_per_atom": 61, "layer_band_gap_eV": 1.95, "layer_gap_is_direct": false, "layer_least_direct_gap_eV": 2.21, "layer_valence_top_at": "a point 0.3 of the way from Γ to M", "layer_conduction_bottom_at": "M", "layer_band_gap_hse06_eV": 2.46, "layer_band_gap_with_spin_orbit_eV": 1.95, "layer_ionisation_energy_eV": 7.11, "layer_electron_affinity_eV": 5.17, "layer_magnetic_order": "none", "layer_thickness_between_outermost_nuclei_Å": 2.93, "layer_strain_when_freed_percent": -0.2, "layer_spacing_in_the_crystal_Å": 5.97, "shortest_contact_between_layers_Å": 3.69}, "structure": {"free_layer": {"layer_group_in_its_standard_setting": "p-3m1", "cell": {"a": 3.655, "b": 3.655, "gamma": 120.0}, "columns": ["element", "x", "y", "height_Å"], "atoms": [["Sn", 0.0, 0.0, 0.0], ["S", 0.6667, 0.3333, -1.466], ["S", 0.3333, 0.6667, 1.466]], "relaxed_in": "r²SCAN+rVV10"}, "bulk_crystal": {"cell": {"a": 3.661, "c": 53.7}, "sites": [["Sn", "3a", 0, 0, 0], ["Sn", "6c", 0, 0, 0.4445], ["S", "6c", 0, 0, 0.1385], ["S", "6c", 0, 0, 0.2494], ["S", "6c", 0, 0, 0.3606]], "relaxed_in": "r²SCAN+rVV10", "starting_structure": "a calculated one from the Materials Cloud three-dimensional crystals database, as copied in the data set Massive Atomic Diversity"}}, "ground_state": {"method": "r²SCAN+rVV10", "program": "dft", "energy_above_hull_meV_per_atom": 0, "magnetic_order": "none"}, "notes_on_the_results": {"notes": ["Where the edges lie is less sure than the gap, since other valleys may come close.", "In HSE06, by the DFT code, at the same positions and without spin–orbit coupling, the layer's gap is 2.46 eV, indirect by 0.28 eV. The crystal's gap in HSE06 is 2.26 eV.", "In the DFT code's r²SCAN+rVV10, the layer's gap is 1.95 eV with spin–orbit coupling and 1.95 eV without."]}, "run_times": {"this_property": ["r²SCAN+rVV10 single point, 10 runs: from 3 s (3 atoms, 49 k-points, cell with vacuum) to 21 s (9 atoms, 98 k-points) on 4 vCPUs, summing to 1.9 min.", "r²SCAN+rVV10 relaxation in a fixed cell, 6 runs (3 atoms, 49 k-points, cell with vacuum): from 5 s (2 steps) to 15 s (5 steps) on 4 vCPUs, summing to 49 s.", "r²SCAN+rVV10 single point with band energies, 4 runs (3 atoms, 49 k-points, cell with vacuum): from 4 s (bands at 32 k-points) to 5 s (bands at 40 k-points) on 4 vCPUs (AMD EPYC), summing to 17 s.", "HSE06 single point with band energies, 2 runs (bands at 2 k-points): 21 s (9 atoms, 49 k-points) and 32 s (3 atoms, 98 k-points, cell with vacuum) on 16 vCPUs (AMD EPYC).", "r²SCAN+rVV10+SOC single point with band energies (3 atoms, 36 k-points, bands at 10 k-points, cell with vacuum): 14 s on 4 vCPUs (Intel Xeon).", "Together these used 27 vCPU-minutes."]}}